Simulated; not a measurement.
{"title": "Selective deposition: a molecule's loss from a full layer of aniline on bare TiN(100), by H₂ [hydrogen]", "notation": "A star marks what is bound to the surface. Where an atom or a bond is called the face's, it may be the layer's.", "scope": "Only a few sorts of loss were searched, and “the by-product” is whatever leaves the layer. The co-reactant has to react within the layer. Any that splits elsewhere on the metal and diffuses in is left out. No other isomer of what leaves was searched.", "series": [{"series": "Selective deposition: a molecule's loss from a layer of aniline on each surface, by H₂ [hydrogen]", "what_changes": "the surface"}, {"series": "Selective deposition: a molecule's loss from a layer of each inhibitor on bare TiN(100), by H₂ [hydrogen]", "what_changes": "the inhibitor"}, {"series": "Selective deposition: a molecule's loss from a layer of aniline on bare TiN(100), by each co-reactant", "what_changes": "the co-reactant"}], "method": {"slab": "The slab was cut from the bulk crystal, with 4 atomic layers. The lowest 2 are held at the bulk's places. Its pattern was then repeated in a wider cell. It carries a layer of C₆H₆N from aniline, held by N–Ti bonds (aniline → C₆H₆N* + ½ H₂), with 8 in the cell, or 4.5 per nm². Learned potentials proposed that packing, and it's full by our own criterion. For each sort of loss up to three molecules were tried, from the half that the potential finds better held (or the nearest pairs, for a disulfide), and the easiest is given. A weaker one may go sooner, and the last ones later. For this record DFT relaxed all but the 80 held atoms of the slab's 264 (Ti₈₀C₄₈H₄₈N₈₈), in a periodic cell of 13.36 by 13.36 Å at 90° (1.78 nm²) that is 27.5 Å high.", "dft": "Plane-wave PAW DFT, with a cutoff of 510 eV (around which the plane waves fade out), a 2×2 mesh of k-points shifted from Γ by 0.5 and 0.5 of a step, Gaussian smearing of 0.2 eV and a dipole correction. Each gas is one molecule in a box, at the same cutoff. Structures were converged on r²SCAN+rVV10's own forces, to 0.03 eV/Å unless a doubt says otherwise, by our optimiser, in which a learned potential only chooses the next point. Each energy is then a single point with a search for lower electronic states, magnetic ones included. The values in optB88-vdW, rev-vdW-DF2 and RPBE are such single points on r²SCAN+rVV10's structures, and not those methods' own minima or saddles. RPBE has no dispersion term, so can put a state that dispersion binds, as it does a large adsorbed molecule, far too high.", "search_for_poses": "The bound state is the lowest unreacted one that the searches for reactions met, so only places near the reacting sites were tried.", "search_for_reactions": "The sorts of reaction were chosen by rule, from the molecule's groups and the face's sites. Each was searched with the potential PET-MAD (PET-MAD-S 1.6, learned from r²SCAN without spin), with D3(BJ) added, from many docked starts at a few sites of each kind, by climbing from half-made bonds and by driving them. DFT followed the likeliest paths of the likeliest sorts, going by their tops and by how firmly their products are held. A product is its own path's, and a lower one may lie at another site. A saddle has a negative curvature in DFT, and was followed down on both sides. No barrier was searched for between the gas, the bound state and a path's own start. A lower path, or another reaction altogether, may exist.", "warnings": "The optimiser's points go through the program's interface for dynamics, which can warn of a trajectory's energy whenever the search jumps to an unrelated structure. A real change of electronic state at a given structure shows against its single point, and is then listed as a doubt.", "states": "All of these are r²SCAN+rVV10's, unless a key names another method. An atom's number is its place in the cell, and a bonded neighbour is any atom within about 1.3 times the sum of the covalent radii, which at a saddle can be a mere contact. Energies count from the surface before the step, with any arriving gas far away. An imaginary wavenumber is from DFT's curvature along a direction that the optimiser's model gave, so its size is a lower limit. Where a molecule has no bound empty level, its LUMO is a state of its box. A d band's centre is taken from 10 eV below the Fermi level to 5 eV above. The dipole is the whole cell's, and is positive where its positive end is on top. Lists of vibrations hold the other atoms still, and so can give a smaller imaginary one. Positions are those of the molecule and the atoms that hold it, with the vacuum along +z."}, "known_errors": ["This method's transition states missed our check against measurements: r²SCAN+rVV10 put 18 of 19, mostly of small molecules on silicon and metals, lower against the gas than experiments do, and was off by 0.38 eV on average (76% of their mean size, or 3.7 decades in a rate at 250 °C), and rev-vdW-DF2 by 0.30 eV (59%). A second check judged r²SCAN+rVV10's mean errors by pass marks that we fixed beforehand. Its measurements are mostly of small molecules, and its desorptions mostly of weakly bound ones, near 200 K. The 55 free-energy barriers to desorption from metals were 22% off, mostly too high, which passes, but is no better than guessing one value for all (rev-vdW-DF2 was 30% off, mostly too low, and misses). Without Au and Ag r²SCAN+rVV10's error is 32%, which would miss. The 31 on bare oxides and graphite were 18% off, which passes (rev-vdW-DF2 was 29% off, and misses). The 20 prefactors of desorption were 1.5 decades off, mostly too high, which only just passes, but is no better than guessing one value for all. The 16 free-energy barriers to a first reaction on metals were 26% off, mostly too low, which misses (rev-vdW-DF2 was 26% off, mostly too low, and misses). The 14 free-energy barriers to a layer's decomposition on metals were 51% off, mostly too high, which misses, and is no better than guessing one value for all (rev-vdW-DF2 was 50% off, and misses). The worst was four times too high, in a perfect layer that left its fragments no free site, and 3 more layers gave no value. The 10 chances that a precursor reacts at a collision were 4.2 decades off, too high in 8, which misses, and is no better than guessing one value for all (rev-vdW-DF2 was 4.0 decades off, too high in 8, and misses). About half of those references are our estimates from the dose that saturates a face, whereas the calculation is for its best site. The 12 chances that H₂ or CH₄ reacts at a collision with a metal were 1.6 decades off, too high in 12, which passes (rev-vdW-DF2 was 1.0 decades off, too high in 10, and passes). The 43 full layers' densities were 27% off, which misses. On metals the outcome was right for 42 of 43 molecules that react on heating, and 18 of 27 that leave whole, which misses. Another 5 of its slowest cases hadn't ended. No rate was checked for a precursor of Mo, Ru or Hf, on a native oxide, or for any precursor on a layer.", "Outside the rates, energies are electronic ones, extrapolated to no smearing, with no zero-point, thermal or entropy terms and no spin–orbit coupling. They hold for this slab and coverage, and the slab's size wasn't varied for this case.", "The layer is one small, perfect patch, and its neighbours' rearranging adds noise to every energy. A molecule beside a gap, a step or an earlier loss may go much sooner. One that has made further bonds to the face or to its neighbours, which this layer leaves out, may go much later.", "These are calculated steps on ideal slabs, and no forecast of whether or where a film grows, even where the methods agree. A rule that we built on such steps called 22 of 50 published cases of selective deposition rightly (44%), where always saying “no selectivity” gets 25."], "binding": {"value": {"quantity": "adsorption energy, which is negative where it binds. With its sign turned it's the barrier to desorption, if none lies in the way of adsorption", "eV": {"r²SCAN+rVV10": -0.25, "optB88-vdW": -0.2, "rev-vdW-DF2": -0.18, "RPBE": 0.23}, "agreement": "The slab's 3 methods with dispersion agree on the sign, and span 0.07 eV, or 28% of r²SCAN+rVV10's value. RPBE, without dispersion, has the opposite sign to r²SCAN+rVV10."}, "held_by": "no bond or hydrogen bond, going by distances", "shortest_distances_Å": {"its H to the face's Ti": 2.2}, "states": {"the surface alone": {"bonded_neighbours_Å": {"Ti133": "N113 1.98, N145 2.10, N151 2.11, N150 2.12, N146 2.12"}, "bader_charges_e": {"Ti133": 1.87}, "work_function_eV": 3.66, "d_band_centres_from_the_fermi_level_eV": {"Ti133": 0.57}, "dipole_e_Å": -1.15}, "the free molecule": {"bonded_neighbours_Å": {"H265": "H266 0.74", "H266": "H265 0.74"}, "bader_charges_e": {"H265": 0.0, "H266": 0.0}, "homo_lumo_gap_eV": {"r²SCAN+rVV10": 10.91}}, "the bound molecule": {"bonded_neighbours_Å": {"Ti133": "N113 2.03, N151 2.11, N145 2.11, N150 2.12, N146 2.13", "H265": "H266 0.76", "H266": "H265 0.76"}, "bader_charges_e": {"Ti133": 1.86, "H265": -0.01, "H266": 0.0, "sum over the atoms from the gas": -0.01}, "work_function_eV": 3.65, "dipole_e_Å": -1.14}}, "vibrations": {"method": "r²SCAN+rVV10, harmonic, with imaginary wavenumbers written as negative", "moving_atoms": "H2", "zero_point_energy_less_the_reactants_eV": 0.13, "wavenumbers_per_cm": [4137, 883, 508, 472, 316, 166]}, "positions_Å": "N113 -1.34 2.68 10.23; Ti133 -1.32 2.66 12.26; N145 -3.33 3.33 12.33; N146 -0.67 4.69 12.35; N150 -2.03 0.66 12.34; N151 0.68 2.00 12.33; H265 -1.58 2.34 14.43; H266 -0.99 2.82 14.43"}, "reactions": [{"sort": "the group's replacement by the co-reactant", "equation": "C₆H₆N* + H₂ → aniline + H*", "reacting_bonds": {"where_the_path's_search_began": "at a Ti atom bonded to six N, for the third molecule that was tried", "bonds_to_form": ["H266–N161"], "bonds_to_break": ["H265–H266"], "pairs_that_the_search_drew_together": ["H265–Ti134"], "bonds_free_to_break_or_stay": ["N161–Ti134"]}, "outcome": "One saddle was found on the path.", "values": [{"quantity": "barrier, from the bound molecule to the highest saddle", "eV": {"r²SCAN+rVV10": 0.49, "optB88-vdW": 0.55, "rev-vdW-DF2": 0.48, "RPBE": 0.51}, "agreement": "The slab's 3 methods with dispersion span 0.07 eV, or 14% of r²SCAN+rVV10's value."}, {"quantity": "energy of the highest saddle, from the reactants apart", "eV": {"r²SCAN+rVV10": 0.24, "optB88-vdW": 0.35, "rev-vdW-DF2": 0.3, "RPBE": 0.74}, "agreement": "The slab's 3 methods with dispersion agree on the sign, and span 0.11 eV, or 46% of r²SCAN+rVV10's value. RPBE, without dispersion, has the same sign as r²SCAN+rVV10."}, {"quantity": "reaction energy with all the products on the surface, from the reactants apart", "eV": {"r²SCAN+rVV10": -0.02, "optB88-vdW": 0.09, "rev-vdW-DF2": 0.06, "RPBE": 0.42}, "agreement": "The slab's 3 methods with dispersion lie on both sides of zero, and span 0.11 eV."}, {"quantity": "reaction energy with the by-product in the gas, from the reactants apart", "eV": {"r²SCAN+rVV10": 1.66, "optB88-vdW": 1.86, "rev-vdW-DF2": 1.6, "RPBE": 0.5}, "agreement": "The slab's 3 methods with dispersion agree on the sign, and span 0.26 eV, or 16% of r²SCAN+rVV10's value. RPBE, without dispersion, has the same sign as r²SCAN+rVV10."}, {"quantity": "desorption energy of the by-product, which includes the surface's relaxation afterwards, with no barrier searched for", "eV": {"r²SCAN+rVV10": 1.68, "optB88-vdW": 1.77, "rev-vdW-DF2": 1.54, "RPBE": 0.08}, "agreement": "The slab's 3 methods with dispersion agree on the sign, and span 0.23 eV, or 14% of r²SCAN+rVV10's value. RPBE, without dispersion, has the same sign as r²SCAN+rVV10."}], "states": [{"state": "the path's start", "is": "a minimum", "energy_eV": -0.25, "lengths_Å": {"H266–N161": 2.71, "H265–H266": 0.76, "H265–Ti134": 3.88, "N161–Ti134": 1.97}, "bonded_neighbours_Å": {"Ti134": "N161 1.97, N152 2.11, N147 2.12, N151 2.13, N146 2.16, N114 2.27", "N161": "H168 1.02, C162 1.37, Ti134 1.97", "H265": "H266 0.76", "H266": "H265 0.76"}, "bader_charges_e": {"Ti134": 2.0, "N161": -1.29, "H265": -0.01, "H266": 0.0, "sum over the atoms from the gas": -0.01}, "work_function_eV": 3.65, "dipole_e_Å": -1.14}, {"state": "the saddle", "is": "a saddle", "energy_eV": 0.24, "lengths_Å": {"H266–N161": 1.38, "H265–H266": 0.97, "H265–Ti134": 3.23, "N161–Ti134": 2.12}, "angles_deg": {"H265–H266–N161": 177, "Ti134–N161–H266": 91}, "imaginary_wavenumber_per_cm": 949, "bonded_neighbours_Å": {"Ti134": "N152 2.10, N147 2.11, N161 2.12, N151 2.14, N114 2.16, N146 2.16", "N161": "H168 1.02, C162 1.40, Ti134 2.12", "H265": "H266 0.97, Ti133 1.92", "H266": "H265 0.97"}, "bader_charges_e": {"Ti134": 1.96, "N161": -1.24, "H265": -0.4, "H266": 0.32}, "work_function_eV": 3.65, "dipole_e_Å": -1.14, "other_bonds_since_the_reactants": "Ti133–H265 formed"}, {"state": "the path's end", "is": "a minimum", "energy_eV": -0.02, "lengths_Å": {"H266–N161": 1.05, "H265–H266": 1.62, "H265–Ti134": 3.41, "N161–Ti134": 2.24}, "bonded_neighbours_Å": {"Ti134": "N152 2.09, N147 2.10, N114 2.11, N151 2.14, N146 2.16, N161 2.24", "N161": "H168 1.02, H266 1.05, C162 1.44, Ti134 2.24", "H265": "Ti133 1.78", "H266": "N161 1.05"}, "bader_charges_e": {"Ti134": 1.93, "N161": -1.2, "H265": -0.51, "H266": 0.42}, "work_function_eV": 3.59, "dipole_e_Å": -1.08, "other_bonds_since_the_reactants": "Ti133–H265 formed"}, {"state": "the surface after the step", "is": "a minimum", "lengths_Å": {"H265–Ti134": 3.55}, "bonded_neighbours_Å": {"Ti134": "N114 1.99, N147 2.10, N146 2.11, N152 2.12, N151 2.12", "H265": "Ti133 1.74"}, "bader_charges_e": {"Ti134": 1.86, "H265": -0.49}, "work_function_eV": 3.73, "dipole_e_Å": -1.21, "other_bonds_since_the_reactants": "Ti133–H265 formed"}, {"state": "the leaving gas", "is": "a molecule of C₆H₇N", "lengths_Å": {"H266–N161": 1.01}, "bonded_neighbours_Å": {"N161": "H266 1.01, H168 1.01, C162 1.39", "H266": "N161 1.01"}, "bader_charges_e": {"N161": -1.15, "H266": 0.39}, "homo_lumo_gap_eV": {"r²SCAN+rVV10": 4.29}}], "vibrations_at_its_top": {"method": "r²SCAN+rVV10, harmonic, with imaginary wavenumbers written as negative", "moving_atoms": "C6H8N", "zero_point_energy_less_the_reactants_eV": 0.12, "wavenumbers_per_cm": [3427, 3191, 3178, 3164, 3150, 3116, 1675, 1607, 1605, 1512, 1482, 1476, 1409, 1371, 1347, 1263, 1234, 1182, 1159, 1090, 1060, 1036, 1005, 997, 972, 882, 847, 794, 781, 758, 672, 642, 627, 586, 518, 497, 409, 297, 205, 175, 143, 117, 87, 64, -938]}, "positions_Å": {"the saddle": "N114 1.34 4.00 10.25; Ti133 -1.33 2.66 12.32; Ti134 1.37 4.01 12.41; N146 -0.68 4.70 12.32; N147 2.01 6.01 12.35; N151 0.68 1.98 12.30; N152 3.35 3.33 12.38; N161 1.04 3.88 14.50; C162 1.59 3.22 15.60; C163 2.34 2.04 15.46; C164 2.77 1.32 16.56; C165 2.50 1.78 17.85; C166 1.79 2.96 18.00; C167 1.33 3.67 16.90; H168 0.73 4.81 14.80; H169 2.60 1.68 14.47; H170 3.33 0.40 16.42; H171 2.84 1.22 18.71; H172 1.57 3.34 19.00; H173 0.77 4.59 17.04; H265 -1.02 2.80 14.21; H266 -0.18 3.26 14.30", "the surface after the step": "N114 1.34 4.00 10.24; Ti133 -1.32 2.66 12.41; Ti134 1.34 4.02 12.24; N146 -0.66 4.68 12.33; N147 2.01 6.01 12.35; N151 0.69 2.01 12.34; N152 3.34 3.34 12.39; H265 -1.32 2.67 14.15"}}], "rates": {"about": "Rates are by transition-state theory, from each named method's energies on r²SCAN+rVV10's structures, with a value for each temperature. The spread is the range of the methods' logarithms. rev-vdW-DF2 and optB88-vdW are close kin, so their agreement shows little. Gases are ideal, with their translation, rigid rotation, symmetry number and spin. Calculated vibrations are r²SCAN+rVV10's harmonic ones, of the whole molecule and of the surface's light atoms that it engages. A small imaginary one counts as real, and any under 50 cm⁻¹ is raised to that. Every site is taken to cover 0.2 nm², to match the calculated one, to ignore its neighbours and to trap each molecule that strikes it while it's empty. Desorption follows from that by detailed balance. “At once” marks a constant over kT/h, about 10¹³ s⁻¹, where this theory fails and no spread is given. A reaction's rate is how fast an unreacted site is converted for good, if that were its only reaction. A layer's group that leaves as a molecule counts as lost only once it's in the gas. The rate includes the wait for a molecule, so it can't exceed the collisions, and methods that all reach that limit may still differ on the barrier. Tunnelling, other conformers and a weakly bound molecule's free gliding are left out, so the spread isn't the whole error. These are single steps on an ideal face, and not rates of growth.", "celsius": [150, 250, 350, 450], "gas_pressure_Pa": 10, "log10_collisions_with_a_site_per_second": [5.3, 5.2, 5.2, 5.1], "the_whole_molecule": {"vibrations": "calculated", "entropy_of_adsorption_J_per_mol_K_at_250_C_and_1_bar": -107, "desorption": {"log10_rate_constant_per_second": {"r²SCAN+rVV10": [12.8, "at once", "at once", "at once"], "rev-vdW-DF2": ["at once", "at once", "at once", "at once"], "optB88-vdW": ["at once", "at once", "at once", "at once"]}}, "log10_share_of_sites_taken_if_it_did_not_react": {"r²SCAN+rVV10": [-7.6, -8.0, -8.2, -8.4], "rev-vdW-DF2": [-8.4, -8.6, -8.8, -8.9], "optB88-vdW": [-8.2, -8.4, -8.6, -8.7], "spread": [0.8, 0.6, 0.6, 0.5]}}, "reactions": [{"equation": "C₆H₆N* + H₂ → aniline + H*", "vibrations": "calculated", "over_its_transition_state_from_the_bound_molecule": {"log10_prefactor_per_second_at_250_C": 11.8, "arrhenius_activation_energy_eV_at_250_C": {"r²SCAN+rVV10": 0.44, "rev-vdW-DF2": 0.43, "optB88-vdW": 0.5}, "log10_rate_constant_per_second": {"r²SCAN+rVV10": [6.5, 7.5, 8.2, 8.7], "rev-vdW-DF2": [6.6, 7.6, 8.3, 8.7], "optB88-vdW": [5.8, 7.0, 7.7, 8.3], "spread": [0.8, 0.6, 0.6, 0.4]}}, "log10_reverse_rate_constant_per_second": {"r²SCAN+rVV10": [11.0, 11.4, 11.6, 11.8], "rev-vdW-DF2": [11.3, 11.6, 11.8, 12.0], "optB88-vdW": [11.0, 11.4, 11.6, 11.8], "spread": [0.3, 0.2, 0.2, 0.2]}, "desorption_of_its_by_product": {"log10_prefactor_per_second_at_250_C": 18.6, "arrhenius_activation_energy_eV_at_250_C": {"r²SCAN+rVV10": 1.59, "rev-vdW-DF2": 1.45, "optB88-vdW": 1.68}, "log10_rate_constant_per_second": {"r²SCAN+rVV10": [-0.3, 3.4, 5.8, 7.5], "rev-vdW-DF2": [1.4, 4.7, 6.9, 8.5], "optB88-vdW": [-1.4, 2.4, 5.0, 6.9], "spread": [2.8, 2.3, 1.9, 1.6]}}, "log10_chance_that_a_colliding_molecule_reacts_before_it_leaves": {"r²SCAN+rVV10": [-17.6, -13.7, -11.0, -9.1], "rev-vdW-DF2": [-16.9, -13.1, -10.5, -8.7], "optB88-vdW": [-20.0, -15.6, -12.7, -10.5], "spread": [3.1, 2.5, 2.2, 1.8]}, "log10_rate_per_site_per_second": {"r²SCAN+rVV10": [-12.3, -8.4, -5.8, -4.0], "rev-vdW-DF2": [-11.7, -7.9, -5.4, -3.6], "optB88-vdW": [-14.8, -10.4, -7.5, -5.4], "spread": [3.1, 2.5, 2.1, 1.8]}}]}, "run_times": ["r²SCAN+rVV10 relaxation, with the learned potential PET-MAD choosing the steps, 5 runs (252 to 266 atoms): 339 to 984 s each on 16 vCPUs (AMD EPYC, Intel Xeon).", "r²SCAN+rVV10 single point, with a search for lower electronic states, 8 runs (252 to 266 atoms): 1,032 to 3,961 s each on 16 vCPUs (AMD EPYC, Intel Xeon).", "r²SCAN+rVV10 relaxation of a molecule in the DFT code, with the learned potential PET-MAD choosing the steps, 2 runs (2 to 14 atoms): 15 to 48 s each on 8 vCPUs (AMD EPYC, Intel Xeon).", "r²SCAN+rVV10 single point of a molecule in the DFT code, with a search for lower electronic states, 2 runs (2 to 14 atoms): 15 to 90 s each on 8 vCPUs (AMD EPYC, Intel Xeon).", "search for the step's paths with the learned potential PET-MAD and D3(BJ) (266 atoms): 6,447 s on 32 vCPUs (AMD EPYC).", "r²SCAN+rVV10 search for saddles and their ends in the DFT code, with the learned potential PET-MAD choosing the steps (266 atoms): 3,408 s on 16 vCPUs (AMD EPYC).", "anneals by molecular dynamics, and relaxations with a learned potential, and not DFT (252 atoms): 59 s on one shared H100.", "rev-vdW-DF2 single point of a molecule in the DFT code, with a search for lower electronic states, 2 runs (2 to 14 atoms): 9 to 25 s each on 8 vCPUs (AMD EPYC).", "optB88-vdW single point of a molecule in the DFT code, with a search for lower electronic states, 2 runs (2 to 14 atoms): 10 to 27 s each on 8 vCPUs (AMD EPYC).", "RPBE single point of a molecule in the DFT code, with a search for lower electronic states, 2 runs (2 to 14 atoms): 5 to 16 s each on 8 vCPUs (AMD EPYC).", "rev-vdW-DF2 single point, with a search for lower electronic states (264 atoms): 384 s on 16 vCPUs (AMD EPYC).", "optB88-vdW single point, with a search for lower electronic states (264 atoms): 924 s on 16 vCPUs (Intel Xeon).", "RPBE single point, with a search for lower electronic states (264 atoms): 1,419 s on 16 vCPUs (Intel Xeon).", "rev-vdW-DF2 single points on 4 structures in the DFT code, with a search for lower electronic states (266 atoms): 4,381 s on 16 vCPUs (Intel Xeon).", "optB88-vdW single points on 4 structures in the DFT code, with a search for lower electronic states (266 atoms): 2,062 s on 16 vCPUs (AMD EPYC).", "RPBE single points on 4 structures in the DFT code, with a search for lower electronic states (266 atoms): 3,901 s on 16 vCPUs (Intel Xeon).", "r²SCAN+rVV10 force constants by finite differences in the DFT code, 7 runs (252 to 266 atoms): 651 to 10,446 s each on 16 vCPUs (Intel Xeon).", "r²SCAN+rVV10 force constants by finite differences in the DFT code, 2 runs (2 to 14 atoms): 29 to 587 s each on 8 vCPUs (AMD EPYC, Intel Xeon)."]}